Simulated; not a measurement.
{"formula": "AgGaS2", "space_group": "I-42d", "property": "the optical frequencies, with the atoms that move in each", "method": {"name": "lattice dynamics at Γ, starting from the crystal as relaxed in r²SCAN0", "program": "our DFT code", "run_in": "r²SCAN0", "as_run": ["Our DFT code calculated the vibrations at Γ by perturbation theory in r²SCAN0, for the relaxed crystal. The force constants come from a coarser k-mesh than usual, and are corrected by the change that r²SCAN shows between the two."], "in_general": "The harmonic frequencies at the zone centre of the primitive cell are calculated in the ground state's own method and magnetic order, for a metal or an insulator. They leave out the longitudinal shift, anharmonicity and the rest of the zone, so they can't show that a crystal is stable. Against 15 or more crystals' measurements, r²SCAN's and HSE06's highest frequency was typically 2 or 3% off, more if soft. Our DFT code gives the force constants, or VASP the forces on displaced atoms, from which our own scripts take them. The scripts impose the crystal's symmetry and the acoustic sum rule, and find the modes."}, "notes": ["Our DFT code calculated the vibrations at Γ by perturbation theory in r²SCAN0, for the relaxed crystal. The force constants come from a coarser k-mesh than usual, and are corrected by the change that r²SCAN shows between the two."], "values": {"lowest_optical_vibration_at_Γ_in_cm⁻¹": 39, "highest_vibration_at_Γ_without_the_longitudinal_shift_in_cm⁻¹": 377}, "structure": {"cell": {"a": 5.761, "c": 10.336}, "sites": [["Ag", "4a", 0, 0, 0], ["Ga", "4b", 0, 0, 0.5], ["S", "8d", 0.2926, 0.25, 0.125]], "relaxed_in": "r²SCAN0", "starting_structure": "a measured one from the Crystallography Open Database"}, "notes_on_the_results": {"notes": ["Optical vibrations at Γ in cm⁻¹, each with the element that has the largest share of its kinetic energy: 39 (×2, 82% Ag), 58 (93% Ag), 67 (50% Ag), 99 (×2, 45% Ag), 163 (×2, 65% Ga), 197 (76% Ga), 209 (80% S), 219 (×2, 85% S), 244 (100% S), 299 (100% S), 326 (×2, 59% S), 337 (80% S), 371 (82% S), 375 (×2, 83% S), 377 (100% S). In a polar crystal these are the transverse frequencies.", "Each element's frequency in cm⁻¹, if one of its atoms moved in every primitive cell, all in step, with the other atoms held, as a root mean square over sites and directions: Ag 85, Ga 210 and S 287. The root mean square of all the frequencies at Γ, with the three acoustic ones as zero, is 232 cm⁻¹."]}, "run_times": {"this_calculation": ["Our DFT code, r²SCAN0 DFPT Γ-point phonons with their ground state (8 atoms, 32 k-points): 27 min on 16 vCPUs (Intel Xeon).", "Our DFT code, r²SCAN DFPT Γ-point phonons with their ground state (8 atoms, 32 k-points): 3.8 min on 4 vCPUs (Intel Xeon).", "Our DFT code, r²SCAN DFPT Γ-point phonons with their ground state (8 atoms, 5×5×5 k-mesh): 85 s on 16 vCPUs (Intel Xeon).", "Together these used 7.8 vCPU-hours."]}}